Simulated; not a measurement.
{"formula": "In2O3", "space_group": "Ia-3", "property": "relaxed structure and ground state", "method": {"name": "LDA", "program": "dft", "in_general": "The crystal is relaxed with density functional theory in a plane-wave PAW code, using LDA, the local density approximation, with spin. DFT starts from a learned potential's guess (PET-MAD or PET-OMat) where that lies near the starting structure, and from the starting structure too where the guess goes far. A few collinear magnetic orders are tried wherever a moment survives, and the relaxation keeps the starting symmetry unless such an order lowers it. All this is at 0 K, for perfectly ordered crystals, without zero-point energy, spin–orbit coupling, a Hubbard U or long-range dispersion forces.", "caveats": ["Its PAW files were made for PBE, and in tests two programs' LDA formation energies typically differed by 0.01 eV per atom, and by 0.02 in oxides."]}, "structure": {"cell": {"a": 10.061}, "sites": [["In", "8a", 0, 0, 0], ["In", "24d", 0.2836, 0, 0.25], ["O", "48e", 0.0957, 0.1402, 0.6318]], "relaxed_in": "LDA", "starting_structure": "a measured one from the Crystallography Open Database", "before_relaxation": {"space_group": "Ia-3", "cell": {"a": 10.117}, "sites": [["In", "8a", 0, 0, 0], ["In", "24d", 0.2837, 0, 0.25], ["O", "48e", 0.0942, 0.1412, 0.6296]]}}, "values": {"volume_Å3_per_atom": 12.73, "density_g_per_cm3": 7.24, "formation_energy_eV_per_atom": -1.882, "band_gap_eV": 1.17, "least_direct_gap_eV": 1.17, "magnetic_order": "none"}, "measured": ["Measured at an unlisted temperature: a = 10.117 Å (Marezio, Acta Crystallographica, 1966; COD 2310009). The relaxed volume is 1.6% smaller. In the measured cell, the relaxed fractional coordinates put every atom within 0.03 Å of its measured place."], "notes_on_the_results": {"notes": ["Relaxed In₂O₃: space group Ia-3, 40 atoms in the primitive cell, 12.73 Å³ per atom, 7.24 g/cm³", "Neighbours: In1 has 6 O at 2.16 Å [InO₆ octahedron, angles 81 to 99°]. In2 has 6 O (2 at 2.12, 2 at 2.18 and 2 at 2.21 Å). O has 4 In at 2.12 to 2.21 Å. The shortest In–In distance is 3.33 Å.", "Formation energy: −1.882 eV per atom, from tetragonal In (space group I4/mmm) and O₂ molecules.", "Magnetism: no moments survive from a start with parallel spins.", "Band gap (LDA): 1.17 eV, direct, at Γ."]}, "run_times": {"this_calculation": ["The learned potential PET-MAD, first guess at the structure, which DFT may not use (40 atoms): 16 s on 4 vCPUs (Intel Xeon).", "LDA single point, 2 runs (40 atoms): 11 s (5×5×5 k-mesh) and 16 s (3×3×3 k-mesh, spin-polarised) on 4 vCPUs (AMD EPYC).", "LDA relaxation (40 atoms, 3×3×3 k-mesh, 5 steps): 41 s on 16 vCPUs (AMD EPYC).", "LDA single point with band energies (40 atoms, 3×3×3 k-mesh, bands at 25 k-points): 21 s on 16 vCPUs (AMD EPYC).", "LDA single point with band energies (40 atoms, 3×3×3 k-mesh, bands at 2 k-points): 7 s on 4 vCPUs (AMD EPYC).", "Together these used 20 vCPU-minutes."]}}